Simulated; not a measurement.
{"formula": "Y2ScAu6", "space_group": "C2/m", "property": "optical response and colour of a metal", "method": {"name": "r²SCAN", "program": "dft", "known_error": "In our tests on 21 metals, its reflectance near 633 nm missed the measured one by 4 percentage points in the median, but by 19 to 28 in copper, TiN and AuAl₂, and in an earlier test by 38 in VN."}, "notes": ["The spectrum is that of independent particles, without local fields or spin–orbit coupling. The free electrons' damping isn't calculated, but taken as 0.1 eV. The transitions between bands are smeared by 0.1 eV, and their lifetimes, which would smooth peaks and dips, are left out.", "A reflectance is a flat surface's at normal incidence, and the colour is that of its mirror reflection in daylight. They and ε are means over polarisations. The film is free-standing and has that mean ε, and the sunlight is AM1.5G. The sphere is far smaller than the wavelength, and a value for a range is a mean over photon energy.", "r²SCAN puts the filled d bands of Au too high, so any transitions from them begin too low, in a true metal by some tenths of an eV.", "The lowest plasmon is taken as the first energy at which ε₁ rises through zero with an ε₂ under 2, or under 5 if that zero is sharp. The strongest peak of energy loss can lie far higher. Over 8 eV ε₁ often grazes zero, so the plasmon can be many eV wide, and another zero could have counted. Its energy hasn't been tested against measurement."], "values": {"unscreened_plasma_energy_of_free_electrons_eV": 3.53, "least_unscreened_plasma_energy_over_polarisations_eV": 3.29, "polarisation_of_plasmon_and_onset": "in the direction in which the crystal conducts best", "lowest_plasmon_eV": 11.38, "interband_onset_eV": null, "reflectance_percent": {"450 nm": 42, "550 nm": 48, "633 nm": 51, "650 nm": 51}, "permittivity_at_633_nm": {"ε1": -0.44, "ε2": 16}, "interband_ε2": {"0.5 eV": 72, "0.75 eV": 35, "1 eV": 29, "1.25 eV": 22, "1.5 eV": 18, "2 eV": 16, "3 eV": 10, "5 eV": 8.7}, "plasmonic_quality_−ε1/ε2_at_633_nm": 0.03, "colour_CIELAB": {"L*": 75, "a*": 1, "b*": 7, "C*": 7}, "sunlight_absorbed_by_an_opaque_piece_percent": 45, "daylight_through_a_10_nm_film_percent": 33, "width_of_hyperbolic_range_eV": 0.0, "absorption_of_a_small_sphere_in_water_um2_per_um3": {"400 to 700 nm": 19, "700 to 1350 nm": 7.0}, "mean_interband_ε2_from_800_to_2500_nm": 31}, "structure": {"cell": {"a": 5.162, "b": 15.876, "c": 5.146, "beta": 119.82}, "sites": [["Y", "4g", 0, 0.3351, 0], ["Sc", "2c", 0, 0, 0.5], ["Au", "4i", 0.3435, 0, 0.1735], ["Au", "8j", 0.1624, 0.1611, 0.3347]], "relaxed_in": "r²SCAN", "starting_structure": "a calculated one from the Alexandria database"}, "ground_state": {"method": "r²SCAN", "program": "dft", "energy_above_hull_meV_per_atom": 94, "magnetic_order": "none"}, "notes_on_the_results": {"notes": ["The free electrons' plasma energy is 3.53 eV (3.9 at 18° from a, 3.3 along b and 3.3 at 48° from c). The plasmon is given for light polarised in the direction in which the crystal conducts best. That polarisation's ε₁ first rises through zero at 1.69 eV, but with an ε₂ of 14 that is too damped to count as a plasmon. The lowest zero that is sharp, or has little loss, is the plasmon at 11.38 eV.", "For light polarised in the direction in which the crystal conducts best, the ε₂ of the transitions between bands is already over 1 at 0.3 eV, the lowest energy that is looked at, so no onset is given. A clear window, in which it stays under 1 just above the plasmon, is looked for only where the plasmon lies under 5 eV.", "At 633 nm, by axis, ε is −5.2 + 16i along b, −0.36 + 16i at 8° from c and 4.3 + 16i nearly perpendicular to the bc plane. Depending on the polarisation, the reflectance runs from 46 to 58%, a contrast of 11 points by the unrounded values.", "The absorption of a small sphere of it in water has no strong, clear peak between 0.5 and 5 eV, but rises to 53 μm² per μm³ by 5 eV. The sphere's plasmon needs ε₁ near −3.5 and a small ε₂.", "From 1.35 eV to 2.99 eV, ε₁ is negative for one polarisation and positive for another, and that is the widest of several such stretches. But to count as hyperbolic it has to be larger in size than ε₂ in both, and no such range is 0.05 eV wide. Within that stretch it comes nearest at 1.60 eV, where ε is −7.7 + 21i along b and 5.7 + 14i at 50° from a."]}, "run_times": {"this_property": ["r²SCAN single point with independent-particle optics (9 atoms, 375 k-points, 143 bands, k·p interpolation between the k-points): 2.2 min on 16 vCPUs (AMD EPYC)."]}}